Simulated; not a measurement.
{"title": "Selective deposition: binding and first reactions of Hf(OtBu)₄ [tetrakis(tert-butoxo)hafnium] on amorphous MoO₃ with 4.1 OH per nm² (a model of molybdenum's native oxide)", "notation": "A star marks what is bound to the surface. OtBu is tert-butoxo.", "series": [{"series": "Selective deposition: Hf(OtBu)₄ [tetrakis(tert-butoxo)hafnium] on each surface", "what_changes": "the surface"}, {"series": "Selective deposition: each precursor on amorphous MoO₃ with 4.1 OH per nm² (a model of molybdenum's native oxide)", "what_changes": "the precursor"}], "method": {"slab": "The slab is a free film of fixed area, which a learned potential quenched from the melt, gave three split water molecules on top, and annealed. r²SCAN+rVV10 then relaxed it, and found no lower form in three anneals of 2 ps from 600 K. Its lower part is held, and its back is bare. For this record DFT relaxed all but the 43 held atoms of the slab's 105 (Mo₂₄H₆O₇₅), in a periodic cell of 13.00 by 13.00 Å at 120° (1.46 nm²) that is 35 Å high.", "dft": "Plane-wave PAW DFT, with a cutoff of 540 eV (around which the plane waves fade out), the Γ point alone, Gaussian smearing of 0.01 eV and a dipole correction. Each gas is one molecule in a box, at the same cutoff. Structures were converged on r²SCAN+rVV10's own forces, to 0.03 eV/Å unless a doubt says otherwise, by our optimiser, in which a learned potential only chooses the next point. Each energy is then a single point with a search for lower electronic states, magnetic ones included. The values in HSE06-D3(BJ), optB88-vdW, rev-vdW-DF2 and ωB97M-V are such single points on r²SCAN+rVV10's structures, and not those methods' own minima or saddles. ωB97M-V was run only where r²SCAN+rVV10 gives the slab a gap of over 1.2 eV in all the states concerned.", "search_for_poses": "Poses of the whole molecule were proposed by the learned potential PET-MAD-S 1.6.0 and another learned potential, from 240 starts and by brief heating. DFT relaxed 6 of the lowest. The bound state is the lowest that stayed whole, of those and of the reactions' own starts, and a lower one may exist.", "search_for_reactions": "The sorts of reaction were chosen by rule, from the molecule's groups and the face's sites. Each was searched with the potential PET-MAD (PET-MAD-S 1.6, learned from r²SCAN without spin), with D3(BJ) added, from many docked starts at a few sites of each kind and from the lowest poses, by climbing from half-made bonds and by driving them. A second search with a learned potential proposed further paths. DFT followed the likeliest paths of the likeliest sorts, going by their tops and by how firmly their products are held. A product is its own path's, where one was joined, and a lower one may lie at another site. No barrier was searched for between the gas, the bound state and a path's own start. A lower path, or another reaction altogether, may exist.", "warnings": "The optimiser's points go through the program's interface for dynamics, which can warn of a trajectory's energy whenever the search jumps to an unrelated structure. A real change of electronic state at a given structure shows against its single point, and is then listed as a doubt.", "states": "All of these are r²SCAN+rVV10's, unless a key names another method. An atom's number is its place in the cell, and a bonded neighbour is any atom within about 1.3 times the sum of the covalent radii, which at a saddle can be a mere contact. Energies count from the surface before the step, with any arriving gas far away. An imaginary wavenumber is from DFT's curvature along a direction that the optimiser's model gave, so its size is a lower limit. A slab's gap and edges are those of the whole thin slab at its k-points, surface states and underside included, so they aren't the material's own. Where a molecule has no bound empty level, its LUMO is a state of its box. The dipole is the whole cell's, and is positive where its positive end is on top. Positions are those of the molecule and the atoms that hold it, with the vacuum along +z."}, "known_errors": ["This method's transition states missed our check against measurements: r²SCAN+rVV10 put 18 of 19, mostly of small molecules on silicon and metals, lower against the gas than experiments do, and was off by 0.38 eV on average (76% of their mean size, or 3.7 decades in a rate at 250 °C), and rev-vdW-DF2 by 0.30 eV (59%). A second check judged r²SCAN+rVV10's mean errors by pass marks that we fixed beforehand. Its measurements are mostly of small molecules, and its desorptions mostly of weakly bound ones, near 200 K. The 55 free-energy barriers to desorption from metals were 22% off, mostly too high, which passes, but is no better than guessing one value for all (rev-vdW-DF2 was 30% off, mostly too low, and misses). Without Au and Ag r²SCAN+rVV10's error is 32%, which would miss. The 31 on bare oxides and graphite were 18% off, which passes (rev-vdW-DF2 was 29% off, and misses). The 20 prefactors of desorption were 1.5 decades off, mostly too high, which only just passes, but is no better than guessing one value for all. The 16 free-energy barriers to a first reaction on metals were 26% off, mostly too low, which misses (rev-vdW-DF2 was 26% off, mostly too low, and misses). The 14 free-energy barriers to a layer's decomposition on metals were 51% off, mostly too high, which misses, and is no better than guessing one value for all (rev-vdW-DF2 was 50% off, and misses). The worst was four times too high, in a perfect layer that left its fragments no free site, and 3 more layers gave no value. The 10 chances that a precursor reacts at a collision were 4.2 decades off, too high in 8, which misses, and is no better than guessing one value for all (rev-vdW-DF2 was 4.0 decades off, too high in 8, and misses). About half of those references are our estimates from the dose that saturates a face, whereas the calculation is for its best site. The 12 chances that H₂ or CH₄ reacts at a collision with a metal were 1.6 decades off, too high in 12, which passes (rev-vdW-DF2 was 1.0 decades off, too high in 10, and passes). The 43 full layers' densities were 27% off, which misses. On metals the outcome was right for 42 of 43 molecules that react on heating, and 18 of 27 that leave whole, which misses. Another 5 of its slowest cases hadn't ended. No rate was checked for a precursor of Mo, Ru or Hf, on a native oxide, or for any precursor on a layer.", "In r²SCAN+rVV10, 39 bound states moved by 0.02 eV on average (1% of the binding), and by 0.2 eV at most. The tops of 34 fastest reactions moved by 0.11 eV (11% of the barrier): four were lower by 0.1 to 0.5 eV, and three were higher, the worst by 0.8 and 1.2 eV. Once a slower reaction's top fell by 0.5 eV, which made it the fastest. Both searches share their potentials and their rules for sites, so they can miss the same path.", "Outside the rates, energies are electronic ones, extrapolated to no smearing, with no zero-point, thermal or entropy terms and no spin–orbit coupling. They hold for this slab and coverage, and the slab's size wasn't varied for this case.", "The face is one ideal slab, without steps, defects or impurities other than any that its description names, and it carries one such molecule in each cell.", "These are calculated steps on ideal slabs, and no forecast of whether or where a film grows, even where the methods agree. A rule that we built on such steps called 22 of 50 published cases of selective deposition rightly (44%), where always saying “no selectivity” gets 25."], "doubts": ["This is one patch of 1.5 nm² of one glass, whose sites differ from each other and from other patches'. It has a hollow about 5 Å deep. All of its Mo is Mo(VI), where a real native oxide has lower oxides and the metal beneath it, which can take or give electrons.", "Some of these results are doubtful; see the notes after them."], "binding": {"value": {"quantity": "adsorption energy, which is negative where it binds. With its sign turned it's the barrier to desorption, if none lies in the way of adsorption", "eV": {"r²SCAN+rVV10": -1.87, "HSE06-D3(BJ)": -1.7, "optB88-vdW": -2.18, "rev-vdW-DF2": -1.55}, "agreement": "The slab's 4 methods with dispersion agree on the sign, and span 0.63 eV, or 34% of r²SCAN+rVV10's value."}, "held_by": "1 bond between its O and the face's Mo and 2 bonds between its Hf and the face's O", "shortest_distances_Å": {"its O to the face's Mo": 2.04, "its Hf to the face's O": 2.21}, "its_most_stretched_bond": "Hf–O, by 23%", "states": {"the surface alone": {"bonded_neighbours_Å": {"O8": "H105 0.99, Mo13 1.86", "Mo13": "O3 1.68, O23 1.72, O8 1.86, O35 1.97, O103 2.33"}, "bader_charges_e": {"O8": -1.12, "Mo13": 2.73}, "gap_eV": {"r²SCAN+rVV10": 2.29, "HSE06-D3(BJ)": 3.31}, "band_edges_from_the_vacuum_eV": {"r²SCAN+rVV10": {"highest_filled": -8.36, "lowest_empty": -6.07}, "HSE06-D3(BJ)": {"highest_filled": -9.15, "lowest_empty": -5.84}}, "dipole_e_Å": 0.27}, "the free molecule": {"bonded_neighbours_Å": {"Hf106": "O111 1.92, O153 1.92, O125 1.92, O139 1.92", "O153": "C150 1.41, Hf106 1.92"}, "bader_charges_e": {"Hf106": 2.64, "O153": -1.27}, "homo_lumo_gap_eV": {"r²SCAN+rVV10": 5.77, "HSE06-D3(BJ)": 6.29}}, "the bound molecule": {"bonded_neighbours_Å": {"O8": "H105 0.98, Mo13 1.98, Hf106 2.21", "Mo13": "O3 1.70, O23 1.74, O35 1.98, O8 1.98, O153 2.04", "Hf106": "O139 1.91, O125 1.93, O111 1.94, O8 2.21, O14 2.32, O153 2.36", "O153": "C150 1.48, Mo13 2.04, Hf106 2.36"}, "bader_charges_e": {"O8": -1.21, "Mo13": 2.78, "Hf106": 2.69, "O153": -1.15, "sum over the atoms from the gas": 0.27}, "gap_eV": {"r²SCAN+rVV10": 0.67, "HSE06-D3(BJ)": 1.56}, "dipole_e_Å": 0.74}}, "vibrations": {"method": "r²SCAN+rVV10, harmonic, with imaginary wavenumbers written as negative", "moving_atoms": "C16H37HfO6", "zero_point_energy_less_the_reactants_eV": 0.11, "wavenumbers_per_cm": [3507, 3141, 3134, 3117, 3114, 3110, 3107, 3107, 3104, 3102, 3102, 3101, 3100, 3100, 3097, 3096, 3096, 3095, 3094, 3094, 3092, 3092, 3091, 3088, 3088, 3044, 3032, 3025, 3022, 3019, 3017, 3014, 3013, 3012, 3011, 3010, 3006, 1522, 1508, 1506, 1502, 1501, 1488, 1487, 1487, 1486, 1485, 1484, 1483, 1481, 1479, 1474, 1473, 1472, 1470, 1470, 1462, 1459, 1458, 1457, 1454, 1412, 1402, 1401, 1399, 1388, 1376, 1374, 1374, 1373, 1372, 1370, 1370, 1266, 1253, 1253, 1251, 1250, 1249, 1247, 1246, 1221, 1196, 1193, 1173, 1059, 1057, 1043, 1042, 1042, 1041, 1041, 1039, 1038, 1034, 1018, 1007, 968, 951, 948, 948, 924, 918, 913, 912, 910, 909, 908, 904, 893, 833, 796, 790, 787, 758, 650, 572, 553, 544, 530, 527, 496, 485, 479, 479, 476, 470, 468, 460, 449, 399, 381, 364, 362, 359, 355, 351, 348, 323, 322, 310, 298, 293, 291, 288, 285, 279, 278, 268, 264, 260, 253, 243, 236, 228, 222, 215, 197, 182, 177, 171, 151, 123, 115, 107, 98, 89, 84, 77, 66, 61, 52, 52, 43, 40, 35, 30, 25, 21, 8]}, "positions_Å": "O3 -3.54 2.57 17.95; O8 -1.48 4.70 17.51; Mo13 -3.28 3.99 17.06; O14 -1.79 7.52 17.47; O23 -2.47 3.30 15.68; O35 -5.05 4.37 16.26; H105 -0.77 4.46 16.89; Hf106 -1.40 6.07 19.25; C107 -3.32 9.53 20.58; C108 -1.96 8.88 20.86; C109 -1.72 8.77 22.36; C110 -0.85 9.69 20.19; O111 -1.97 7.58 20.32; H112 -4.12 8.95 21.05; H113 -3.35 10.55 20.97; H114 -3.50 9.57 19.51; H115 -1.71 9.75 22.83; H116 -0.76 8.28 22.55; H117 -2.50 8.17 22.83; H118 -0.82 10.71 20.58; H119 0.11 9.22 20.39; H120 -1.01 9.73 19.11; C121 0.11 2.77 19.73; C122 -0.59 3.43 20.92; C123 -1.63 2.48 21.51; C124 0.43 3.84 21.97; O125 -1.26 4.60 20.49; H126 0.65 1.88 20.03; H127 0.81 3.47 19.27; H128 -0.63 2.48 18.97; H129 -2.38 2.23 20.75; H130 -2.14 2.96 22.35; H131 -1.17 1.56 21.86; H132 1.15 4.53 21.54; H133 -0.07 4.33 22.81; H134 0.97 2.97 22.36; C135 1.76 8.16 17.90; C136 1.70 6.68 18.28; C137 2.80 6.34 19.29; C138 1.84 5.81 17.03; O139 0.45 6.40 18.87; H140 1.66 8.79 18.78; H141 0.96 8.40 17.20; H142 2.71 8.38 17.42; H143 2.77 5.28 19.54; H144 2.66 6.92 20.20; H145 3.78 6.57 18.87; H146 1.78 4.75 17.29; H147 2.79 5.99 16.53; H148 1.04 6.04 16.33; C149 -5.69 4.23 19.28; C150 -4.75 5.42 19.43; C151 -4.33 5.50 20.89; C152 -5.44 6.70 18.97; O153 -3.53 5.30 18.59; H154 -5.21 3.30 19.59; H155 -6.55 4.39 19.93; H156 -6.07 4.11 18.26; H157 -3.69 6.36 21.07; H158 -5.23 5.60 21.51; H159 -3.80 4.60 21.19; H160 -6.35 6.87 19.55; H161 -4.76 7.54 19.13; H162 -5.72 6.62 17.92"}, "notes_on_the_binding": ["HSE06-D3(BJ)'s values are less sure, since the program warned of the surface alone and the bound molecule (dispersion reference change)."], "reactions": [{"sort": "exchange of its OtBu with the face's O–H", "equation": "O–H* + Hf(OtBu)₄ → O–Hf(OtBu)₃* + tBuOH", "reacting_bonds": {"where_the_path's_search_began": "at an O atom bonded to one Mo, with the proton of a neighbour, an OH bonded to two Mo", "bonds_to_form": ["H101–O111", "Hf106–O14"], "bonds_to_break": ["O100–H101"], "bonds_free_to_break_or_stay": ["Hf106–O111"]}, "outcome": "No barrier was found along this path. DFT followed it downhill to the reacted state. It starts 0.64 eV below the reactants apart, with the gas's nearest atom 2.4 Å from one of the surface's. The path gave no sound product, so that was searched for apart, with the potential, and relaxed by DFT.", "doubts": ["Some of these results are doubtful; see the notes after them."], "values": [{"quantity": "reaction energy with all the products on the surface, from the reactants apart", "eV": {"r²SCAN+rVV10": -1.95, "HSE06-D3(BJ)": -1.89, "optB88-vdW": -2.19, "rev-vdW-DF2": -1.66}, "agreement": "The slab's 4 methods with dispersion agree on the sign, and span 0.53 eV, or 27% of r²SCAN+rVV10's value."}, {"quantity": "reaction energy with the by-product in the gas, from the reactants apart", "eV": {"r²SCAN+rVV10": -1.26, "HSE06-D3(BJ)": -1.26, "optB88-vdW": -1.36, "rev-vdW-DF2": -0.98}, "agreement": "The slab's 4 methods with dispersion agree on the sign, and span 0.38 eV, or 30% of r²SCAN+rVV10's value."}], "notes": ["HSE06-D3(BJ)'s values are less sure, since the program warned of the surface before the step, the path's end, the surface after the step and the settled product (dispersion reference change)."], "states": [{"state": "the path's start", "is": "no minimum, but the point from which DFT's free relaxation began, as the potential's search placed it", "energy_eV": -0.64, "lengths_Å": {"H101–O111": 2.42, "Hf106–O14": 4.89, "O100–H101": 0.98, "Hf106–O111": 1.98}}, {"state": "the path's end", "is": "a minimum", "energy_eV": -1.95, "lengths_Å": {"H101–O111": 1.0, "Hf106–O14": 2.32, "O100–H101": 1.6, "Hf106–O111": 2.2}, "bonded_neighbours_Å": {"O14": "Mo17 1.72, Hf106 2.32", "O100": "Mo57 1.92, Mo17 1.99", "H101": "O111 1.00", "Hf106": "O125 1.90, O153 1.91, O139 1.93, O111 2.20, O14 2.32", "O111": "H101 1.00, C108 1.49, Hf106 2.20"}, "bader_charges_e": {"O14": -0.93, "O100": -1.11, "H101": 0.64, "Hf106": 2.65, "O111": -1.21}, "gap_eV": {"r²SCAN+rVV10": 1.2, "HSE06-D3(BJ)": 2.15}, "dipole_e_Å": 1.2}, {"state": "the leaving gas", "is": "a molecule of C₄H₁₀O", "lengths_Å": {"H101–O111": 0.96}, "bonded_neighbours_Å": {"H101": "O111 0.96", "O111": "H101 0.96, C108 1.44"}, "bader_charges_e": {"H101": 0.55, "O111": -1.11}, "homo_lumo_gap_eV": {"r²SCAN+rVV10": 6.24, "HSE06-D3(BJ)": 6.83}}, {"state": "the settled product", "bonded_neighbours_Å": {"O14": "Mo17 1.67", "O100": "H101 0.96, Mo57 2.06, Mo17 2.15", "H101": "O100 0.96", "Hf106": "O139 1.89, O153 1.91, O111 1.97, O97 2.13, O23 2.25", "O111": "C108 1.43, Hf106 1.97"}, "bader_charges_e": {"O14": -0.72, "O100": -1.19, "H101": 0.61, "Hf106": 2.67, "O111": -1.23}, "gap_eV": {"r²SCAN+rVV10": 0.84, "HSE06-D3(BJ)": 1.72}, "dipole_e_Å": 0.74}], "positions_Å": {"the settled product": "O14 -1.25 8.08 17.08; Mo17 -2.50 8.40 16.02; O23 3.65 14.23 16.95; Mo57 -4.41 11.09 16.42; O97 4.32 11.63 17.39; O100 -3.86 9.35 17.38; H101 -4.57 8.82 17.78; Hf106 3.12 12.85 18.64; C107 0.34 13.82 20.66; C108 0.28 14.27 19.21; C109 -0.04 15.76 19.14; C110 -0.74 13.45 18.42; O111 1.57 14.06 18.61; H112 -0.62 13.97 21.16; H113 0.60 12.76 20.72; H114 1.10 14.39 21.20; H115 0.74 16.33 19.64; H116 -1.00 15.96 19.63; H117 -0.12 16.09 18.11; H118 -0.75 13.77 17.38; H119 -1.74 13.57 18.83; H120 -0.48 12.39 18.45; C135 6.42 12.31 20.40; C136 5.76 13.68 20.34; C137 5.64 14.30 21.73; C138 6.51 14.60 19.39; O139 4.44 13.51 19.83; H140 7.44 12.38 20.79; H141 5.85 11.64 21.05; H142 6.47 11.87 19.40; H143 5.07 13.64 22.39; H144 5.12 15.26 21.67; H145 6.63 14.46 22.17; H146 7.53 14.77 19.73; H147 6.55 14.16 18.39; H148 6.00 15.57 19.33; C149 1.49 9.24 18.46; C150 2.00 9.93 19.71; C151 3.26 9.26 20.24; C152 0.92 9.96 20.78; O153 2.33 11.28 19.38; H154 1.16 8.23 18.68; H155 0.64 9.79 18.04; H156 2.27 9.19 17.70; H157 3.06 8.22 20.50; H158 3.63 9.78 21.13; H159 4.04 9.27 19.48; H160 0.66 8.95 21.09; H161 0.02 10.45 20.40; H162 1.27 10.51 21.66"}, "notes_on_the_results": {"doubts": ["The relaxation of the surface after the step ran out of steps, with a largest force of 0.15 eV/Å."]}}, {"sort": "a reaction in which the face's O–H bond parts", "equation": "Hf(OtBu)₄ → HfC₁₆H₃₆O₄(H)*, with what it took from the face in brackets", "reacting_bonds": {"where_the_path's_search_began": "as in a pose that reacted while it was relaxed", "bonds_to_form": ["O111–H101"], "bonds_to_break": ["O100–H101"]}, "outcome": "No barrier was found along this path. DFT followed it downhill to the reacted state. It starts 0.71 eV below the reactants apart, with the gas's nearest atom 2.3 Å from one of the surface's. The product has a lower form, which a learned potential found and DFT relaxed, and the way to it wasn't calculated. The reaction energy is that form's.", "values": [{"quantity": "reaction energy with all the products on the surface, from the reactants apart", "eV": {"r²SCAN+rVV10": -2.27, "HSE06-D3(BJ)": -2.03, "optB88-vdW": -2.48, "rev-vdW-DF2": -1.93}, "agreement": "The slab's 4 methods with dispersion agree on the sign, and span 0.55 eV, or 24% of r²SCAN+rVV10's value."}], "notes": ["HSE06-D3(BJ)'s values are less sure, since the program warned of the surface before the step, the path's end and the settled product (dispersion reference change)."], "states": [{"state": "the settled product", "bonded_neighbours_Å": {"O100": "Mo57 1.91, Mo17 1.98", "H101": "O111 0.98", "O111": "H101 0.98, C108 1.48, Hf106 2.28"}, "bader_charges_e": {"O100": -1.09, "H101": 0.64, "O111": -1.21}, "gap_eV": {"r²SCAN+rVV10": 0.58, "HSE06-D3(BJ)": 1.49}, "dipole_e_Å": 0.85}]}], "other_sorts_that_were_searched": [{"sort": "scission of its Hf–OtBu bond", "equation": "Hf(OtBu)₄ → Hf(OtBu)₃* + OtBu*", "outcome": "DFT followed it, but its top, its product or its rate was unsound, so its values are left out. As calculated it wasn't clearly faster than those that are given, though it might be."}], "rates": {"about": "Rates are by transition-state theory, from each named method's energies on r²SCAN+rVV10's structures, with a value for each temperature. The spread is the range of the methods' logarithms. rev-vdW-DF2 and optB88-vdW are close kin, so their agreement shows little. Gases are ideal, with their translation, rigid rotation, symmetry number and spin. Calculated vibrations are r²SCAN+rVV10's harmonic ones, of the whole molecule and of the surface's light atoms that it engages. A small imaginary one counts as real, and any under 50 cm⁻¹ is raised to that. Estimated vibrations come from a rule of ours, which turns a gas's rigid motions into soft vibrations and is fitted to calculated ones, so their prefactors are only typical ones. On 919 calculated states, most of them outside that fit, it misses the free energy's thermal part by 12% on average (about 13-fold in a rate at 280 °C), and by far more with bulky ligands, so it's shifted to match a like calculated state where there is one. Every site is taken to cover 0.2 nm², to match the calculated one, to ignore its neighbours and to trap each molecule that strikes it while it's empty. Desorption follows from that by detailed balance. “At once” marks a constant over kT/h, about 10¹³ s⁻¹, where this theory fails and no spread is given. A reaction's rate is how fast an unreacted site is converted for good, if that were its only reaction. A product can fall back until its by-product leaves, or until a further step uses it up, which is assumed to take a second. Only the time that a site spends unreacted is counted, so a rate can exceed that step's. A reaction with no barrier, whose product lies below the bound molecule, is taken straight from the gas, with no wait as that molecule, so its rate is an upper limit. The rate includes the wait for a molecule, so it can't exceed the collisions, and methods that all reach that limit may still differ on the barrier. Tunnelling, other conformers and a weakly bound molecule's free gliding are left out, so the spread isn't the whole error. These are single steps on an ideal face, and not rates of growth.", "celsius": [150, 250, 350, 450], "gas_pressure_Pa": 10, "log10_collisions_with_a_site_per_second": [4.1, 4.0, 4.0, 4.0], "the_whole_molecule": {"vibrations": "calculated", "entropy_of_adsorption_J_per_mol_K_at_250_C_and_1_bar": -273, "desorption": {"log10_prefactor_per_second_at_250_C": 22.1, "log10_rate_constant_per_second": {"r²SCAN+rVV10": [1.3, 5.3, 8.0, 9.9], "rev-vdW-DF2": [5.1, 8.3, 10.5, 12.1], "optB88-vdW": [-2.4, 2.3, 5.5, 7.7], "HSE06-D3(BJ)": [3.3, 6.9, 9.3, 11.0], "spread": [7.5, 6.0, 5.0, 4.4]}}, "log10_share_of_sites_taken_if_it_did_not_react": {"r²SCAN+rVV10": [0.0, -1.3, -4.0, -5.9], "rev-vdW-DF2": [-1.0, -4.3, -6.5, -8.1], "optB88-vdW": [0.0, 0.0, -1.5, -3.8], "HSE06-D3(BJ)": [-0.1, -2.9, -5.3, -7.1], "spread": [1.0, 4.3, 5.0, 4.3]}}, "reactions": [{"equation": "O–H* + Hf(OtBu)₄ → O–Hf(OtBu)₃* + tBuOH", "note": "No barrier was found on the path to its product, so its rate is an upper limit.", "vibrations": "calculated and estimated", "desorption_of_its_by_product": {"log10_rate_constant_per_second": {"rev-vdW-DF2": [6.8, 8.1, 9.0, 9.6], "optB88-vdW": [5.0, 6.7, 7.7, 8.5], "HSE06-D3(BJ)": [7.4, 8.6, 9.3, 9.9]}}, "log10_chance_that_a_colliding_molecule_reacts_before_it_leaves": {"r²SCAN+rVV10": [0.0, 0.0, 0.0, 0.0], "rev-vdW-DF2": [0.0, 0.0, -0.2, -1.0], "optB88-vdW": [0.0, 0.0, 0.0, 0.0], "HSE06-D3(BJ)": [0.0, 0.0, 0.0, 0.0], "spread": [0.0, 0.0, 0.2, 1.0]}, "log10_rate_per_site_per_second_if_it_were_the_only_reaction": {"r²SCAN+rVV10": [4.1, 4.0, 4.0, 3.9], "rev-vdW-DF2": [4.1, 4.0, 3.8, 3.0], "optB88-vdW": [4.1, 4.0, 4.0, 3.9], "HSE06-D3(BJ)": [4.1, 4.0, 4.0, 3.9], "spread": [0.0, 0.0, 0.2, 0.9]}}, {"equation": "Hf(OtBu)₄ → HfC₁₆H₃₆O₄(H)*, with what it took from the face in brackets", "note": "No barrier was found on the path to its product. By r²SCAN+rVV10 at 250 °C its product mostly falls back, so its rate rests on the assumed further step, and would be higher if that is quicker.", "vibrations": "calculated", "log10_rate_per_site_per_second_if_it_were_the_only_reaction": {"r²SCAN+rVV10": [4.1, 3.4, 0.2, -2.3], "rev-vdW-DF2": [3.9, 0.2, -2.6, -4.7], "optB88-vdW": [4.1, 4.0, 1.8, -0.8], "HSE06-D3(BJ)": [4.1, 1.2, -1.8, -3.9], "spread": [0.2, 3.8, 4.4, 3.9]}}]}, "notes_on_the_results": {"doubts": ["The bound molecule comes within 3.0 Å of its periodic image, so its energy includes that contact.", "The face has rearranged under the bound molecule, in that 1 of its Mo–O bonds parted. The binding includes that, and no barrier to it was searched for.", "The bound molecule has a bond far longer than in the gas (Hf–O, by 23%), so it's only loosely called whole.", "D3's coefficients for Mo switch near these structures, by a step of about 0.18 eV for each such atom, so HSE06-D3(BJ)'s values are less sure."]}, "run_times": ["placing of the adsorbate's starts, by geometry alone: 12 s on 4 vCPUs (Intel Xeon).", "relaxations with a learned potential, and not DFT, 2 runs (162 atoms): 3 to 62 s each on one shared H100.", "anneals by molecular dynamics, and relaxations with a learned potential, and not DFT, 3 runs (162 atoms): 37 to 89 s each on one shared H100.", "search for poses with the learned potential PET-MAD-S 1.6.0 and D3 (162 atoms): 2,410 s on 16 vCPUs (Intel Xeon).", "r²SCAN+rVV10 relaxation, with the learned potential PET-MAD choosing the steps, 20 runs (105 to 162 atoms): 106 to 3,850 s each on 16 vCPUs (AMD EPYC, Intel Xeon).", "r²SCAN+rVV10 single point, with a search for lower electronic states, 18 runs (105 to 162 atoms): 164 to 787 s each on 16 vCPUs (AMD EPYC, Intel Xeon).", "r²SCAN+rVV10 relaxation of a molecule in the DFT code, with the learned potential PET-MAD choosing the steps (57 atoms): 172 s on 16 vCPUs (AMD EPYC).", "r²SCAN+rVV10 single point of a molecule in the DFT code, with a search for lower electronic states (57 atoms): 72 s on 16 vCPUs (AMD EPYC).", "search for the step's paths with the learned potential PET-MAD and D3(BJ), 2 runs (162 atoms): 7,891 to 16,120 s each on 32 vCPUs (AMD EPYC).", "first guesses at the step's saddles with the learned potential PET-MAD and D3(BJ), 2 runs (162 atoms): 915 to 973 s each on 16 vCPUs (Intel Xeon).", "searches for saddles and their ends with a learned potential, and not DFT, 6 runs (162 atoms): 45 to 549 s each on one shared H100.", "turning groups about their bonds, with no energies, 2 runs: 4 s each on 4 vCPUs (AMD EPYC, Intel Xeon).", "checks of the proposed structures with the learned potential PET-MAD and D3(BJ), 2 runs (162 atoms): 992 to 4,597 s each on 8 vCPUs (AMD EPYC).", "r²SCAN+rVV10 search for saddles and their ends in the DFT code, with the learned potential PET-MAD choosing the steps, 3 runs (162 atoms): 479 to 13,047 s each on 32 vCPUs (Intel Xeon).", "r²SCAN+rVV10 relaxation of a molecule in the DFT code, with the learned potential PET-MAD choosing the steps (15 atoms): 69 s on 8 vCPUs (Intel Xeon).", "r²SCAN+rVV10 single point of a molecule in the DFT code, with a search for lower electronic states (15 atoms): 44 s on 8 vCPUs (Intel Xeon).", "search for the lowest product with the learned potential PET-MAD and D3(BJ), 2 runs (162 atoms): 1,118 to 1,153 s each on 16 vCPUs (AMD EPYC, Intel Xeon).", "rev-vdW-DF2 single point, with a search for lower electronic states, 8 runs (105 to 162 atoms): 67 to 230 s each on 16 vCPUs (AMD EPYC, Intel Xeon).", "optB88-vdW single point, with a search for lower electronic states, 8 runs (105 to 162 atoms): 71 to 241 s each on 16 vCPUs (AMD EPYC, Intel Xeon).", "HSE06-D3(BJ) single point, with a search for lower electronic states, 7 runs (147 to 162 atoms): 495 to 2,082 s each on 16 vCPUs (AMD EPYC, Intel Xeon).", "rev-vdW-DF2 single point of a molecule in the DFT code, with a search for lower electronic states (57 atoms): 38 s on 16 vCPUs (AMD EPYC).", "optB88-vdW single point of a molecule in the DFT code, with a search for lower electronic states (57 atoms): 37 s on 16 vCPUs (AMD EPYC).", "HSE06-D3(BJ) single point of a molecule in the DFT code, with a search for lower electronic states (57 atoms): 13 s on one H200.", "rev-vdW-DF2 single point of a molecule in the DFT code, with a search for lower electronic states (15 atoms): 17 s on 8 vCPUs (AMD EPYC).", "optB88-vdW single point of a molecule in the DFT code, with a search for lower electronic states (15 atoms): 17 s on 8 vCPUs (AMD EPYC).", "HSE06-D3(BJ) single point of a molecule in the DFT code, with a search for lower electronic states (15 atoms): 22 s on 8 vCPUs (AMD EPYC).", "HSE06-D3(BJ) single point, with a search for lower electronic states (105 atoms): 27 s on one H200.", "rev-vdW-DF2 single points on 2 structures in the DFT code, with a search for lower electronic states (162 atoms): 414 s on 16 vCPUs (Intel Xeon).", "optB88-vdW single points on 2 structures in the DFT code, with a search for lower electronic states (162 atoms): 202 s on 16 vCPUs (Intel Xeon).", "HSE06-D3(BJ) single points on 2 structures in the DFT code, with a search for lower electronic states (162 atoms): 1,709 s on 16 vCPUs (Intel Xeon).", "r²SCAN+rVV10 search near a path's top in the DFT code, with the learned potential PET-MAD choosing the steps (162 atoms): 602 s on 16 vCPUs (AMD EPYC).", "ωB97M-V single point, with a search for lower electronic states, 2 runs (162 atoms): 2,444 to 6,785 s each on 16 vCPUs (AMD EPYC, Intel Xeon).", "r²SCAN+rVV10 force constants by finite differences in the DFT code, 29 runs (57 to 162 atoms): 246 to 2,822 s each on 16 vCPUs (AMD EPYC, Intel Xeon).", "a run of the DFT code that needed more memory (105 atoms): 702 s on 16 vCPUs (Intel Xeon).", "ωB97M-V single point, with a search for lower electronic states (105 atoms): 1,647 s on 32 vCPUs (Intel Xeon).", "ωB97M-V single point of a molecule in the DFT code, with a search for lower electronic states (57 atoms): 29 s on one H200."]}